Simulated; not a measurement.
{"formula": "YTh3P4", "space_group": "Pm-3m", "property": "electric field gradients and quadrupole couplings", "method": {"name": "r²SCAN", "program": "dft", "known_error": "In our tests on 74 crystals, 83 quadrupole couplings of various elements lay typically 10% from the measured ones, and within 25% four times in five, though small ones can be far off."}, "notes": ["The gradients are for atoms at rest. Vzz is the tensor's principal value of largest size. A coupling is the size of eQVzz/h, for the isotope's tabulated quadrupole moment Q (Stone, IAEA, INDC(NDS)-0833, 2021). A site's number counts its element's sites in the structure's order.", "Spin–orbit coupling is left out, which can move the gradients at and beside Th. In our tests it moved some heavy elements' by next to nothing, and Bi's in Bi₂Se₃ by over half.", "We haven't compared a gradient at Th with measurement, so the known error doesn't cover it."], "caution": "Some of these results are doubtful; see the notes after them.", "structure": {"cell": {"a": 5.832}, "sites": [["Y", "1a", 0, 0, 0], ["Th", "3c", 0, 0.5, 0.5], ["P", "1b", 0.5, 0.5, 0.5], ["P", "3d", 0.5, 0, 0]], "relaxed_in": "r²SCAN", "starting_structure": "a calculated one from the Alexandria database"}, "values": {"sites": {"Y": {"Vzz_1e21_V_per_m2": 0.0}, "Th": {"Vzz_1e21_V_per_m2": -0.6, "asymmetry": 0.0, "Vzz_axis": "along ⟨100⟩ (towards a neighbouring P)", "isotope": "229Th", "quadrupole_coupling_size_MHz": 45.2, "highest_NQR_line_MHz": 13.6}, "P1": {"Vzz_1e21_V_per_m2": 0.0}, "P2": {"Vzz_1e21_V_per_m2": 2.28, "asymmetry": 0.0}}}, "ground_state": {"method": "r²SCAN", "program": "dft", "energy_above_hull_meV_per_atom": 6, "magnetic_order": "none"}, "notes_on_the_results": {"notes": ["At Th, a coarser mesh of k-points changes the gradient by 14%.", "Among the atoms of Th, Vzz lies along 3 different directions.", "At P2, a coarser mesh of k-points may change the gradient by up to a quarter, or by 0.04 × 10²¹ V/m² where it is small."]}, "run_times": {"this_property": ["r²SCAN single point with electric field gradients, 2 runs (8 atoms): 7 s (11×11×11 k-mesh) and 9 s (2,048 k-points) on 4 vCPUs (AMD EPYC)."]}}